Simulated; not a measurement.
{"formula": "RbBe2F5", "space_group": "C2", "property": "lattice thermal conductivity", "of": {"temperature_K": 300}, "method": {"name": "the phonons' Boltzmann equation with three-phonon, four-phonon and isotope scattering, and wave-like tunnelling between branches, on forces from r²SCAN", "program": "The DFT code, and phono3py 4.13, with our own scripts for the force constants, the four-phonon rates and the isotopes' scattering", "known_error": "In our test of r²SCAN near 300 K on 7 crystals with such strongly damped phonons, it was typically a factor of 1.4 from the measured value, and mostly too low. Our first tests had four-phonon rates from the quartic constants alone. With this record's method, on r²SCAN's or r²SCAN+rVV10's forces from the DFT code, 68 crystals' conductivities near 300 K lay a median of 12% above their measured values, and missed them by a factor of 1.3 on average. Most of those have no molecular ion."}, "notes": ["The crystal is taken as perfectly ordered, and any mixing of its elements on one kind of site, as in a solid solution, would usually lower the conductivity, and greatly if their masses differ widely.", "The conductivity is a mean over directions, for the perfect lattice as it is at 0 K, whether or not that survives to this temperature.", "The force constants were fitted to the forces in 178 randomly displaced supercells, with Born charges found by perturbation theory with r²SCAN.", "The strongest bonds set the cubic forces' share, which says little of a loosely held atom.", "The carriers' medians are weighted by the heat that each mode carries, and that of the free path needn't be the product of the other two. These medians follow whichever modes still carry the heat, so more scattering can raise them.", "The carriers' speed along a direction is only its part that way, and the figures that name no direction are of the mean.", "Branches are counted from the lowest at each wavevector.", "The phonons' mesh has 1,386 wavevectors, and a listed mode's share of the heat is that of all its equivalent wavevectors together. The modes nearest Γ also stand for the longer waves that the mesh misses, so their shares, and those of the lowest frequencies, depend on the mesh. The four-phonon rates are sampled at random, so the lifetime and share of a mode that is scattered mostly that way can be far off.", "Tunnelling between branches is in the conductivity, and is left out of the shares of the heat and of the medians.", "An element's sites are numbered in the order in which the structure lists them.", "Wavevectors q are in the reciprocal axes of the conventional cell.", "The remaining notes are on the crystal's structure and ground state.", "The gap of a halide in r²SCAN is typically 25 to 35% too narrow, by our tests."], "caution": "Some of these results are doubtful; see the notes after them.", "values": {"conductivity_W_per_m_K": 1.9, "conductivity_by_axis_W_per_m_K": {"a": 2.4, "b": 2.3, "c": 0.89}, "isotopically_pure_conductivity_W_per_m_K": 1.9, "conductivity_in_100_nm_grains_W_per_m_K": 1.8, "conductivity_by_axis_within_one_100_nm_grain_W_per_m_K": {"a": 2.3, "b": 2.2, "c": 0.83}, "frequency_below_which_heat_is_carried_in_100_nm_grains_cm-1": {"50%": 82, "90%": 510}, "percent_of_heat_by_the_lowest_three_branches_in_100_nm_grains": 46, "lattice_thermal_diffusivity_mm2_per_s": 0.86, "isochoric_heat_capacity_MJ_per_m3_K": 2.16, "heat_carriers": {"median_free_path_nm": null, "median_speed_km_per_s": 2.0, "median_lifetime_ps": null, "percent_of_heat_capacity_that_carries_half_the_heat": null}, "heat_carriers_along_the_best_direction": {"median_speed_km_per_s": 1.6, "median_lifetime_ps": null, "percent_of_heat_capacity_that_carries_half_the_heat": null}, "heat_carriers_along_the_worst_direction": {"median_speed_km_per_s": 1.3, "median_lifetime_ps": null, "percent_of_heat_capacity_that_carries_half_the_heat": null}, "frequency_below_which_heat_is_carried_cm-1": {"50%": 75, "90%": 507}, "percent_of_heat_by_frequency_cm-1": {"0 to 100": 57, "100 to 200": 11, "200 to 300": 5, "300 to 400": 10, "400 to 500": 8, "500 to 600": 5, "600 to 700": 1, "over 700": 4}, "percent_of_heat_by_branch": {"1": 17, "2": 18, "3": 14, "4": 5, "5": 2, "6": 2, "7 to 24": 43}, "modes_that_carry_the_most_heat": [{"branch": 2, "at": "q = (0, 1/11, 1/9)", "equivalent_wavevectors": 4, "frequency_cm-1": 21, "speed_km_per_s": 3.0, "lifetime_ps": null, "percent_of_heat": null}, {"branch": 3, "at": "q = (1/7, 0, 0)", "equivalent_wavevectors": 2, "frequency_cm-1": 26, "speed_km_per_s": 4.3, "lifetime_ps": null, "percent_of_heat": null}, {"branch": 1, "at": "q = (0, 1/11, 1/9)", "equivalent_wavevectors": 4, "frequency_cm-1": 16, "speed_km_per_s": 2.2, "lifetime_ps": null, "percent_of_heat": null}, {"branch": 1, "at": "q = (0, 1/11, 0)", "equivalent_wavevectors": 2, "frequency_cm-1": 13, "speed_km_per_s": 1.8, "lifetime_ps": null, "percent_of_heat": null}, {"branch": 3, "at": "q = (0, 0, 1/9)", "equivalent_wavevectors": 2, "frequency_cm-1": 18, "speed_km_per_s": 3.1, "lifetime_ps": null, "percent_of_heat": null}, {"branch": 3, "at": "q = (1/7, 1/11, 0)", "equivalent_wavevectors": 4, "frequency_cm-1": 35, "speed_km_per_s": 3.8, "lifetime_ps": null, "percent_of_heat": null}, {"branch": 3, "at": "q = (0, 1/11, 0)", "equivalent_wavevectors": 2, "frequency_cm-1": 25, "speed_km_per_s": 3.5, "lifetime_ps": null, "percent_of_heat": null}, {"branch": 2, "at": "q = (1/7, 0, 0)", "equivalent_wavevectors": 2, "frequency_cm-1": 15, "speed_km_per_s": 2.8, "lifetime_ps": null, "percent_of_heat": null}], "heat_capacity_weighted_anharmonic_linewidth_percent_of_frequency": 5.3, "cubic_forces_at_classical_thermal_displacements_percent_of_harmonic": 19, "four_phonon_percent_of_heat_carrying_phonons_scattering": 16, "tunnelling_percent_of_conductivity": 17}, "structure": {"cell": {"a": 8.184, "b": 4.474, "c": 6.157, "beta": 94.76}, "sites": [["Rb", "2a", 0, 0, 0], ["Be", "4c", 0.1657, 0.5839, 0.5885], ["F", "2b", 0, 0.7378, 0.5], ["F", "4c", 0.1622, 0.4804, 0.8179], ["F", "4c", 0.1967, 0.3265, 0.4248]], "relaxed_in": "r²SCAN", "starting_structure": "a calculated one from the Materials Project"}, "ground_state": {"method": "r²SCAN", "program": "dft", "energy_above_hull_meV_per_atom": 0, "magnetic_order": "none"}, "notes_on_the_results": {"notes": ["The isotopes' scattering is by Tamura's formula, with each atom's density of modes from our own sum over 41,666 wavevectors, in place of phono3py's widths.", "The four-phonon rates are our own sum of the golden rule. Beside the quartic constants, their amplitude has the cubic ones in second order, which cancel much of the quartic term where stiff bonds swing.", "Resonances, which the three-phonon rates already count, are subtracted from the four-phonon ones, and a rate that then falls below zero is set to zero.", "In a piezoelectric crystal single modes' lifetimes are sensitive to the dynamical quadrupoles, which are left out. So the listed modes have no lifetimes or shares of the heat, and only the speed is given for the carriers.", "The conductivity would be 18% higher without four-phonon scattering, and 1% lower in the relaxation-time approximation.", "Our own correction for the longest sound waves, which phono3py's mesh samples poorly, gives 4% of the conductivity.", "The grains' walls are taken to scatter every phonon. The conductivity in grains includes 0.31 W/(m K) of tunnelling, which was calculated again with the walls' scattering added to the modes' widths. The values by axis within one grain include tunnelling.", "Tunnelling isn't calculated again for the mean values without four-phonon scattering and with one isotope of each element, but is held at 0.31 W/(m K).", "By the fitted force constants, the lowest optical mode at Γ is 57 cm⁻¹, with 76% of its kinetic energy on F (62% on F3) and 20% on Rb; and the lowest mode of the waves that double the cell, at q = (1/2, 1/2, 1/2), is 30 cm⁻¹, with 50% of its kinetic energy on Rb and 45% on F (24% on F2 and 13% on F3). Under 40 cm⁻¹ the fit can be off by tens of cm⁻¹, and can hide a weak instability. A mode can be low because its atoms are heavy, so these shares needn't show which atom is held most loosely.", "At 300 K its phonons are strongly damped. Heat then also shifts their frequencies, which is left out, and can change the value by a third or more.", "A separate calculation of its harmonic spectrum, by frozen waves, found no imaginary mode at its own wavevectors.", "The remaining notes are on the crystal's structure and ground state.", "The crystal's relaxation began in space group P1 with 8 atoms in the primitive cell, and ended within 0.03 Å of the higher symmetry of space group C2."]}, "run_times": {"this_property": ["Drawing of randomly displaced supercells: 1 s on 4 vCPUs (AMD EPYC).", "r²SCAN single point, 182 runs: from 5 s (24 atoms, 6 k-points) to 30 s (40 atoms, 2×2×2 k-mesh) on 4 vCPUs, summing to 35 min.", "r²SCAN DFPT permittivity and Born charges with their ground state (8 atoms, 90 k-points, further k-points of its own for the field's response): 8 s on 16 vCPUs (AMD EPYC).", "phono3py and our own script, phonon Boltzmann transport with three-phonon scattering and randomly sampled four-phonon processes, after a fit of force constants to given forces (8 atoms, 1,386 three-phonon q-points): 13 min on 16 vCPUs (AMD EPYC).", "Together these used 5.8 vCPU-hours."]}}